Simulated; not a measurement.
{"material": "amorphous SiO₂/largely crystalline HfO₂ with an oxide layer of 75% Y and 25% Ge", "family": "dipole layers between amorphous silica and largely crystalline hafnia", "design": {"dopant": "Y", "codopant": "Ge", "share": 25}, "added_cations_1e14_per_cm2": {"Ge": 1.81, "Y": 5.44}, "method": "Learned potentials made this structure. NEP89 quenched the two films, and PET-MAD relaxed them, and then, with every mass set to 25 u, melted the middle of the stack at 5000 K, held it at 3200 K for 4.5 ps, cooled it to 1400 K in 9 ps and then to 100 K, and relaxed it. r²SCAN at 500 eV (PAW, Γ point, dipole correction) then relaxed it for up to 12 steps, towards 0.12 eV/Å. Atoms tagged 0 stayed where the potentials put them, and those tagged 2 moved as one body. The undoped stacks' and crystalline oxides' values were calculated beforehand in the DFT code, with the same PAW files. A threshold shift is the vacuum step of a blank, which is the same stack with a layer of HfO₂, less this stack's.", "check_against_measurements": "This method missed its check: for six elements, differences between mean shifts were 0.32 V off, where 0.25 was allowed and predicting no change gives 0.44. That supports a large change's direction, and not its size. The other quantities are unchecked. No measured shift was compared for Ge. Measured with Y alone, in other stacks: −0.14 V for 0.1 nm of its oxide, and −0.22 V for 0.7 nm (Zheng et al., IEEE Transactions on Electron Devices, 2022).", "limits": "There is no silicon channel, gate metal or fixed charge, and the layer was put at the interface by hand. The potentials have no explicit long-range electrostatics. PET-MAD's energies favour large dipoles more than r²SCAN's do, so it probably exaggerates differences between layers. The slab's free faces can set its gap. The melt's height is fixed by an assumed volume for each oxide, which the added thickness mostly repeats.", "note": "This is one small glass. Its step scatters from glass to glass by 0.6 to 1.2 V, depending on the layer, so only the mean of many is a prediction. A state's shares are as the DFT code divides it among the atoms, and another division would give other shares.", "zero_of_the_shifts": "The blank only adds HfO₂ to HfO₂, which should shift nothing, yet its vacuum step lies 0.26 ± 0.05 V from that of the stack with no layer, for an unknown cause. So the zero of these shifts is unsure by about that much, and those from the blank were mostly more negative than the measured ones.", "threshold_shift_of_all_cells_V": {"mean": -0.322, "standard_error": 0.075, "cells": 128, "mean_from_the_stack_with_no_layer": -0.057}, "r2SCAN": {"vacuum_step_hafnia_less_silica_eV": -1.576, "slab_gap_eV": 4.226, "highest_filled_state_shares": {"O": 0.95, "Si": 0.03, "Hf": 0.0, "Ge": 0.0, "Y": 0.01}, "lowest_empty_state_shares": {"O": 0.46, "Si": 0.01, "Hf": 0.48, "Ge": 0.02, "Y": 0.04}, "threshold_shift_V": 0.154, "largest_force_left_eV_per_angstrom": 0.975, "dopants": {"Ge": {"effective_coordination_number": 3.91, "oxygen_bond_angstrom": 1.75, "share_of_its_oxygens_on_Si": 0.38, "share_of_its_oxygens_on_Hf": 0.5}, "Y": {"effective_coordination_number": 5.29, "oxygen_bond_angstrom": 2.244, "share_of_its_oxygens_on_Si": 0.54, "share_of_its_oxygens_on_Hf": 0.61}}, "Si_O_Si_bridges": 40, "oxygens_on_one_Si": 16, "O_O_bonds": 0}, "structure_from_the_learned_potentials": {"cell_angstrom": [10.5, 10.5, 29.0], "elements": "O O Si O O O O O O Si Si O Si Si Si O O O Si O O O Si O O O Si Si O O Si O O O Si O Si O O Si O O O O O Si O Si O Si Si O O Si Si Si O O O O O Si O O O O Si Si O O O O Hf Hf O Hf O O Hf O Hf O O Hf Hf O Hf O Hf O O O O O O Hf O O O O O Hf O Hf O O Hf Hf O O Hf O O O O O O O O O Hf O O O O Hf O O Hf Hf Hf O O Hf O Hf Hf O O O O O Hf O O Ge O O Y Y O Y O Y Y Y O O Ge O O O O O O", "tags": "100001000111110101000100000111101001000111011101100111001001000100101010111212121111222121222211111122111121212122212122121122121111222222221122111111111111111111111", "positions_angstrom": [[5.13, 4.286, 10.225], [2.27, 1.735, 8.464], [4.449, 5.534, 6.266], [8.019, 7.15, 5.273], [8.524, 3.012, 6.498], [10.444, 5.088, 10.572], [5.318, 6.712, 5.525], [0.569, 9.319, 8.713], [6.514, 10.289, 7.764], [1.902, 1.69, 10.066], [4.57, 10.422, 15.075], [5.556, 8.681, 9.593], [10.248, 7.952, 14.934], [9.045, 2.302, 15.106], [6.81, 8.898, 8.581], [6.794, 1.706, 12.112], [5.598, 1.404, 5.9], [8.325, 9.039, 9.212], [6.651, 0.181, 6.165], [6.735, 7.722, 7.471], [9.37, 0.597, 7.917], [1.828, 3.222, 17.041], [8.494, 4.187, 7.61], [1.124, 5.967, 8.389], [9.398, 8.479, 6.964], [2.342, 7.92, 7.242], [1.857, 1.486, 6.876], [9.913, 3.616, 10.211], [4.978, 0.185, 11.01], [5.931, 9.884, 15.716], [7.733, 2.99, 12.374], [7.057, 4.287, 8.311], [9.17, 8.864, 11.902], [2.818, 5.676, 6.172], [5.484, 4.293, 8.655], [3.245, 2.375, 10.628], [4.62, 2.615, 6.398], [8.17, 0.663, 5.729], [8.886, 5.684, 7.194], [4.214, 9.457, 10.2], [9.915, 3.534, 15.804], [6.845, 4.292, 12.748], [1.88, 10.378, 6.644], [3.493, 8.625, 11.4], [0.604, 2.572, 10.445], [1.29, 5.813, 10.022], [4.791, 5.529, 7.861], [3.696, 3.886, 10.903], [6.79, 9.625, 12.797], [1.972, 9.331, 7.877], [1.638, 6.504, 6.922], [8.583, 3.278, 11.041], [7.613, 2.079, 15.857], [7.999, 8.538, 12.897], [9.27, 1.555, 6.594], [6.573, 7.714, 5.851], [1.396, 7.153, 10.872], [0.367, 1.914, 6.317], [4.869, 4.063, 5.666], [4.936, 0.723, 13.677], [4.868, 2.918, 8.0], [9.285, 6.987, 6.312], [3.149, 9.836, 8.869], [8.496, 6.337, 18.089], [9.59, 3.572, 8.638], [6.321, 9.27, 5.379], [5.847, 0.42, 12.37], [9.541, 9.507, 8.22], [1.627, 0.322, 10.816], [3.066, 2.214, 6.079], [2.616, 4.921, 10.302], [0.346, 6.641, 5.921], [4.891, 4.765, 19.497], [8.538, 4.873, 19.606], [10.228, 0.876, 19.986], [3.226, 1.087, 22.189], [6.785, 0.961, 20.027], [8.476, 10.179, 21.711], [5.121, 10.131, 19.609], [6.725, 7.774, 23.724], [1.344, 10.08, 19.561], [6.635, 3.63, 19.746], [10.263, 6.189, 20.065], [6.772, 2.291, 18.261], [10.226, 6.334, 22.201], [3.222, 4.96, 23.674], [8.479, 3.67, 23.297], [4.91, 8.617, 18.429], [4.977, 8.922, 23.295], [6.795, 8.898, 20.106], [1.477, 7.451, 21.908], [4.974, 2.205, 21.904], [4.976, 7.453, 21.906], [3.224, 10.211, 23.657], [7.991, 8.863, 17.85], [8.418, 10.075, 19.594], [10.192, 6.343, 15.29], [5.418, 5.937, 17.875], [8.392, 0.94, 18.033], [3.433, 9.3, 14.62], [10.224, 7.773, 23.723], [3.226, 6.334, 22.201], [10.031, 8.883, 19.684], [1.534, 4.872, 19.592], [8.724, 8.548, 14.465], [9.905, 0.942, 15.419], [6.725, 6.337, 22.198], [3.308, 1.957, 17.897], [10.23, 2.52, 23.717], [5.153, 1.037, 18.151], [8.476, 8.924, 23.296], [1.504, 0.753, 17.841], [8.481, 4.929, 21.718], [1.48, 2.204, 21.899], [1.471, 10.176, 21.71], [3.212, 0.573, 19.874], [6.728, 10.216, 23.667], [4.756, 6.306, 13.69], [4.981, 10.177, 21.711], [10.231, 4.963, 23.675], [10.472, 7.546, 18.258], [3.226, 2.517, 23.724], [1.706, 8.408, 18.614], [3.247, 5.968, 20.065], [4.971, 4.927, 21.718], [4.975, 3.67, 23.299], [6.734, 6.133, 20.086], [6.726, 4.963, 23.669], [6.573, 7.561, 18.596], [4.748, 4.983, 16.099], [1.346, 4.842, 15.932], [10.349, 3.684, 19.582], [8.474, 7.453, 21.906], [10.228, 1.085, 22.191], [6.726, 2.523, 23.72], [1.476, 8.92, 23.295], [6.726, 1.088, 22.192], [3.228, 7.771, 23.727], [10.225, 10.214, 23.666], [8.477, 2.204, 21.904], [3.608, 0.826, 16.093], [0.865, 5.728, 17.811], [1.479, 3.669, 23.297], [1.476, 4.925, 21.716], [4.112, 3.445, 15.072], [6.381, 5.79, 13.471], [4.998, 3.486, 17.609], [3.852, 3.931, 12.497], [0.7, 9.056, 11.382], [7.987, 10.191, 16.111], [8.811, 2.673, 13.556], [1.611, 0.162, 15.324], [6.635, 5.47, 15.235], [3.128, 7.616, 13.265], [10.269, 2.232, 18.003], [8.494, 5.156, 16.272], [8.333, 3.693, 17.923], [10.482, 8.682, 16.378], [2.912, 3.202, 13.804], [7.424, 7.015, 12.812], [0.898, 8.433, 13.855], [3.124, 3.481, 19.381], [1.686, 4.463, 14.032], [2.079, 1.686, 13.908], [3.027, 5.889, 16.038]]}, "structure_after_r2SCAN": {"cell_angstrom": [10.5, 10.5, 29.0], "elements": "O O Si O O O O O O Si Si O Si Si Si O O O Si O O O Si O O O Si Si O O Si O O O Si O Si O O Si O O O O O Si O Si O Si Si O O Si Si Si O O O O O Si O O O O Si Si O O O O Hf Hf O Hf O O Hf O Hf O O Hf Hf O Hf O Hf O O O O O O Hf O O O O O Hf O Hf O O Hf Hf O O Hf O O O O O O O O O Hf O O O O Hf O O Hf Hf Hf O O Hf O Hf Hf O O O O O Hf O O Ge O O Y Y O Y O Y Y Y O O Ge O O O O O O", "tags": "100001000111110101000100000111101001000111011101100111001001000100101010111212121111222121222211111122111121212122212122121122121111222222221122111111111111111111111", "positions_angstrom": [[5.182, 4.39, 10.231], [2.27, 1.735, 8.464], [4.449, 5.534, 6.266], [8.019, 7.15, 5.273], [8.524, 3.012, 6.498], [10.546, 5.123, 10.593], [5.318, 6.712, 5.525], [0.569, 9.319, 8.713], [6.514, 10.289, 7.764], [1.969, 1.84, 10.07], [4.67, 10.918, 14.924], [5.572, 8.74, 9.623], [10.246, 8.591, 14.588], [9.184, 3.025, 14.904], [6.81, 8.898, 8.581], [6.708, 2.111, 11.997], [5.598, 1.404, 5.9], [8.324, 9.019, 9.194], [6.651, 0.181, 6.165], [6.735, 7.722, 7.471], [9.37, 0.597, 7.917], [1.793, 4.499, 17.213], [8.494, 4.187, 7.61], [1.124, 5.967, 8.389], [9.398, 8.479, 6.964], [2.342, 7.92, 7.242], [1.857, 1.486, 6.876], [9.96, 3.687, 10.182], [4.964, 0.422, 10.804], [6.112, 10.495, 15.503], [7.676, 3.375, 12.2], [7.057, 4.287, 8.311], [9.194, 9.418, 11.657], [2.818, 5.676, 6.172], [5.484, 4.293, 8.655], [3.217, 2.685, 10.612], [4.62, 2.615, 6.398], [8.17, 0.663, 5.729], [8.886, 5.684, 7.194], [4.226, 9.572, 10.171], [10.115, 4.258, 15.505], [6.828, 4.734, 12.436], [1.88, 10.378, 6.644], [3.55, 8.798, 11.428], [0.576, 2.581, 10.448], [1.315, 5.96, 10.022], [4.791, 5.529, 7.861], [3.748, 4.136, 10.962], [6.76, 10.032, 12.582], [1.972, 9.331, 7.877], [1.638, 6.504, 6.922], [8.544, 3.468, 10.883], [7.738, 2.963, 15.684], [8.006, 9.014, 12.592], [9.27, 1.555, 6.594], [6.573, 7.714, 5.851], [1.28, 7.376, 10.708], [0.367, 1.914, 6.317], [4.869, 4.063, 5.666], [4.853, 1.071, 13.434], [4.868, 2.918, 8.0], [9.285, 6.987, 6.312], [3.149, 9.836, 8.869], [8.6, 7.158, 17.671], [9.59, 3.572, 8.638], [6.321, 9.27, 5.379], [5.788, 0.79, 12.153], [9.541, 9.507, 8.22], [1.9, 0.483, 10.862], [3.066, 2.214, 6.079], [2.721, 5.246, 10.422], [0.346, 6.641, 5.921], [5.088, 5.723, 19.16], [8.728, 5.815, 19.276], [10.436, 1.868, 19.625], [3.408, 2.078, 21.828], [6.975, 1.919, 19.672], [8.658, 11.17, 21.35], [5.257, 11.137, 19.257], [6.906, 8.765, 23.363], [1.557, 11.114, 19.181], [6.826, 4.607, 19.376], [10.366, 7.21, 19.678], [6.978, 3.185, 17.915], [10.407, 7.326, 21.84], [3.404, 5.952, 23.313], [8.661, 4.661, 22.936], [5.076, 9.613, 18.077], [5.159, 9.913, 22.934], [6.961, 9.866, 19.717], [1.659, 8.442, 21.547], [5.156, 3.197, 21.543], [5.158, 8.444, 21.545], [3.406, 11.202, 23.296], [8.403, 9.63, 17.629], [8.623, 10.987, 19.304], [10.283, 7.012, 15.016], [5.488, 6.954, 17.417], [8.564, 1.754, 17.711], [3.508, 9.767, 14.688], [10.406, 8.764, 23.362], [3.408, 7.325, 21.84], [10.298, 9.862, 19.495], [1.765, 5.762, 19.112], [8.685, 9.029, 14.156], [9.967, 1.63, 15.211], [6.907, 7.328, 21.837], [3.597, 3.137, 17.134], [10.412, 3.512, 23.356], [5.246, 2.107, 17.854], [8.658, 9.916, 22.935], [1.753, 1.877, 17.468], [8.663, 5.92, 21.357], [1.662, 3.196, 21.538], [1.653, 11.168, 21.349], [3.386, 1.37, 19.678], [6.91, 11.208, 23.306], [4.848, 6.68, 13.573], [5.163, 11.169, 21.35], [10.412, 5.954, 23.314], [10.461, 8.558, 17.978], [3.408, 3.508, 23.363], [1.678, 9.668, 17.836], [3.411, 6.924, 19.671], [5.153, 5.918, 21.357], [5.157, 4.661, 22.938], [6.861, 7.13, 19.703], [6.908, 5.955, 23.308], [6.716, 8.517, 18.235], [4.874, 5.977, 15.758], [1.459, 5.805, 15.701], [10.513, 4.701, 19.35], [8.656, 8.445, 21.546], [10.41, 2.077, 21.83], [6.908, 3.514, 23.359], [1.658, 9.912, 22.934], [6.908, 2.079, 21.831], [3.41, 8.762, 23.366], [10.407, 11.206, 23.305], [8.659, 3.196, 21.543], [3.811, 1.473, 15.85], [1.074, 6.878, 17.47], [1.66, 4.66, 22.936], [1.658, 5.916, 21.355], [3.682, 4.216, 15.371], [6.479, 6.254, 13.142], [5.353, 4.485, 17.153], [3.969, 4.142, 12.572], [0.767, 9.306, 11.261], [8.194, 10.902, 15.846], [8.807, 3.239, 13.356], [1.704, 0.67, 15.473], [6.795, 6.043, 14.901], [3.12, 8.03, 13.393], [10.442, 3.193, 17.792], [8.613, 5.851, 15.961], [8.591, 4.53, 17.672], [10.432, 9.485, 15.922], [2.768, 3.828, 13.801], [7.46, 7.478, 12.413], [0.934, 8.911, 13.534], [3.497, 4.432, 18.979], [1.772, 5.286, 13.763], [1.931, 2.372, 14.092], [3.116, 6.911, 15.516]]}, "run_times": ["melt and quench of 2 cells with the learned potential PET-MAD, 64 runs (165 atoms): 2,286 to 6,324 s each on 4 vCPUs (AMD EPYC, Intel Xeon).", "r²SCAN relaxation, 128 runs (165 atoms): 93 to 1,275 s each on 16 vCPUs (AMD EPYC, Intel Xeon).", "HSE06 single point, 4 runs (165 atoms): 415 to 929 s each on 16 vCPUs (AMD EPYC, Intel Xeon)."]}